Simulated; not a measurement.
{"formula": "ScFeNiSi2", "space_group": "I-4m2", "property": "relaxed structure and formation energy", "method": {"name": "r²SCAN", "program": "dft", "known_error": "On magnetic metals in our tests, it missed measured formation enthalpies by 0.08 eV per atom and volumes by 2% on average. Its competing phases and elements may have used any of our builds. Put on one zero, their energies agreed within 0.13 meV per atom in nine of ten, but about one magnetic run in fifty ended in another state."}, "notes": ["A learned potential took the relaxation's first steps, and DFT finished it. No distortion of lower symmetry was looked for, except any that an order of spins or orbitals brings, so the crystal may be unstable against one.", "The hull is built from a list of measured and predicted phases of these elements, in the same method. Most of those were relaxed by a learned potential and then loosely by DFT, which in a few left the potential's cell as it was.", "In our tests the cohesive energies of 22 transition metals missed by 0.4 eV per atom on average, and a compound carries its elements' errors in proportion.", "The states at the Fermi level are averaged over about 0.1 eV.", "Our list of phases has no other structure of this formula, so none was compared.", "r²SCAN puts the magnetic metals Cr, Fe and Co too low in energy beside many of their compounds, so one that has been made can seem unstable, most of all where that element is among its competing phases. In our tests, the formation energies of CoSb, Co₂P, Zr₂Co, HfCo₂, FeGe, FeSi and Cr₃Si lay about 0.1 to 0.2 eV per atom above measured ones, but those of Pt's alloys with Cr or Fe (CrPt₃, FePt, FePt₃ and Fe₃Pt) lay about as far below.", "r²SCAN can give a metal moments that are too large, or that the real one lacks, and can choose the wrong order."], "caution": "Some of these results are doubtful; see the notes after them.", "values": {"formation_energy_eV_per_atom": -0.644, "energy_above_hull_meV_per_atom": 43, "cohesive_energy_eV_per_atom": 5.18, "band_gap_eV": 0.0, "states_at_fermi_level_per_eV_per_atom": 0.58, "unenhanced_sommerfeld_coefficient_mJ_per_K2_per_mol_of_atoms": 1.37, "density_g_per_cm3": 5.14, "volume_Å3_per_atom": 13.93, "magnetic_order": "antiferromagnetic", "kind_of_order_is_decided_in_this_method": true, "net_moment_μB_per_formula_unit": 0.0, "dimensions_of_bonding": 3, "is_polar": false, "nearest_neighbours_Å": {"Fe–Si": 2.25, "Ni–Si": 2.25, "Sc–Si": 2.96}, "neighbours": {"Sc": "8 Si at 2.96 Å, 4 Fe at 3.05 Å and 4 Ni at 3.05 Å", "Fe": "4 Si at 2.25 Å, 4 Ni at 2.71 Å and 4 Sc at 3.05 Å [distorted cuboctahedron]", "Ni": "4 Si at 2.25 Å, 4 Fe at 2.71 Å and 4 Sc at 3.05 Å [distorted cuboctahedron]", "Si": "2 Fe at 2.25 Å, 2 Ni at 2.25 Å, 1 Si at 2.36 Å and 4 Sc at 2.96 Å"}, "shortest_distances_of_other_pairs_Å": {"Sc–Sc": 3.84, "Fe–Fe": 3.84, "Ni–Ni": 3.84}, "lowest_mixture_of_other_formulas": [{"formula": "ScFe2Si2", "space_group": "Pbcm", "share_of_atoms": 0.5, "formation_energy_eV_per_atom": -0.567, "structure_is_from": "the Materials Project"}, {"formula": "ScNi2Si2", "space_group": "I4/mmm", "share_of_atoms": 0.5, "formation_energy_eV_per_atom": -0.806, "structure_is_from": "the Materials Project"}], "energy_above_that_mixture_meV_per_atom": 43}, "structure": {"cell": {"a": 3.836, "c": 9.466}, "sites": [["Sc", "2a", 0, 0, 0], ["Fe", "2c", 0, 0.5, 0.25], ["Ni", "2d", 0, 0.5, 0.75], ["Si", "4e", 0, 0, 0.3752]], "relaxed_in": "r²SCAN", "before_relaxation": {"source": "a calculated one from the Alexandria database", "space_group": "I-4m2", "cell": {"a": 3.786, "c": 9.679}, "sites": [["Sc", "2a", 0, 0, 0], ["Fe", "2c", 0, 0.5, 0.25], ["Ni", "2d", 0, 0.5, 0.75], ["Si", "4e", 0, 0, 0.3775]]}}, "notes_on_the_results": {"notes": ["The formation energy is relative to hcp Sc (ferromagnetic in r²SCAN, unlike the real metal; the moments lower that metal by about 40 meV per Sc atom), ferromagnetic bcc Fe, ferromagnetic fcc Ni and diamond Si.", "In its magnetic order, a distortion strains the crystal by up to 0.2%, which is averaged out in the structure that is given."]}, "run_times": {"relaxation_and_ground_state": ["The learned potential PET-OMat, first guess at the structure, which DFT may not use (5 atoms): 10 s on 4 vCPUs (AMD EPYC).", "r²SCAN single point, 12 runs: from 8 s (5 atoms, 800 k-points, light settings) to 39 s (10 atoms, 288 k-points, spin-polarised, light settings) on 4 vCPUs (AMD EPYC), summing to 4.1 min.", "r²SCAN single point, 4 runs (10 atoms, spin-polarised): from 12 s (288 k-points, light settings) to 33 s (672 k-points) on 16 vCPUs (AMD EPYC), summing to 82 s.", "r²SCAN relaxation, 2 runs (5 atoms): 14 s (576 k-points, 6 steps) and 27 s (512 k-points, spin-polarised, 7 steps) on 4 vCPUs (AMD EPYC).", "r²SCAN relaxation, 2 runs (10 atoms, spin-polarised, 7 steps): 38 s (256 k-points) and 46 s (288 k-points) on 16 vCPUs (AMD EPYC).", "r²SCAN single point with band energies (10 atoms, 672 k-points, bands at 266 k-points, spin-polarised): 47 s on 16 vCPUs (AMD EPYC).", "Together these used 77 vCPU-minutes."]}}